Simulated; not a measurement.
{"formula": "Li2SO4·H2O", "space_group": "P2_1", "property": "the electronic and static permittivities, Born charges and optical vibrations at Γ", "method": {"name": "the dielectric response, starting from the crystal as relaxed in r²SCAN", "program": "our DFT code", "run_in": "r²SCAN", "as_run": ["Our DFT code calculated the response to a field and the vibrations at Γ by perturbation theory in r²SCAN, for the relaxed crystal."], "by_quantity": ["birefringence: r²SCAN, of the electrons alone, at long wavelengths; in size", "refractive index: r²SCAN, of the electrons alone, at long wavelengths"], "in_general": "Perturbation theory gives the electronic permittivity and, except in most magnets, the Born charges. Where it can't take the ground state's functional, another stands in. Harmonic vibrations give the ions' part. Against measurements, r²SCAN's electronic permittivity was typically 5% off (HSE06's 2%), at worst 31% high or 66% low, and the top frequency 3%. Across 120 crystals, r²SCAN's static permittivity was typically 4% off below 20, and 21% above. Our DFT code gives the electrons' response and force constants. A repeat uses VASP. Our own scripts take slopes where runs give only forces or Berry phases, impose symmetry and sum rules, find the modes, and apply Gonze and Lee's formulas."}, "notes": ["Our DFT code calculated the response to a field and the vibrations at Γ by perturbation theory in r²SCAN, for the relaxed crystal."], "structure": {"cell": {"a": 5.457, "b": 4.822, "c": 8.134, "beta": 107.04}, "sites": [["Li", "2a", 0.0593, 0, 0.3953], ["Li", "2a", 0.1958, 0.51, 0.0067], ["H", "2a", 0.4714, 0.8897, 0.3152], ["H", "2a", 0.4926, 0.633, 0.5489], ["S", "2a", 0.2088, 0.0125, 0.7918], ["O", "2a", 0.0649, 0.1243, 0.6209], ["O", "2a", 0.1025, 0.1336, 0.9241], ["O", "2a", 0.1759, 0.707, 0.7899], ["O", "2a", 0.4136, 0.9631, 0.4088], ["O", "2a", 0.481, 0.0868, 0.8289]], "relaxed_in": "r²SCAN", "starting_structure": "a measured one from the Crystallography Open Database"}, "values": {"electronic_permittivity": 2.19, "static_permittivity": 5.3, "refractive_index": 1.481, "birefringence": 0.031, "lowest_optical_vibration_at_Γ_in_cm⁻¹": 75, "highest_vibration_at_Γ_without_the_longitudinal_shift_in_cm⁻¹": 3645, "highest_vibration_at_Γ_with_the_longitudinal_shift_in_cm⁻¹": 3662}, "notes_on_the_results": {"notes": ["Electronic permittivity ε∞, with the ions held: 2.24 along b, and from 2.15 to 2.20 in the plane of a and c, with a mean of 2.19. Well below the gap and above the vibrations, the mean gives a refractive index of 1.481, and the birefringence is 0.031.", "Born charges in e, as means over directions, with their range over an element's sites: Li +1.04 to +1.09, H +0.52 to +0.53, S +3.39, O −1.40 to −0.99.", "Static permittivity, with the ions free and the cell held: 7.06 along b, and from 4.13 to 4.56 in the plane of a and c, with a mean of 5.25. Of the 3.06 that the ions add to the mean, 0.42 comes from the vibration at 75 cm⁻¹ (kinetic energy 83% O), 0.34 from that at 392 cm⁻¹ (47% H, 35% Li and 18% O) and 0.30 from that at 370 cm⁻¹ (72% Li and 28% O). The polar vibrations' mean frequency, weighted by what each adds and taken over inverse squares, is 163 cm⁻¹.", "Optical vibrations at Γ, without the longitudinal shift, run from 75 to 3645 cm⁻¹, and number 57. The lowest one's kinetic energy is 83% O, and the highest one's 93% H. With the field that a long polar wave brings, the highest frequency in any direction is 3662 cm⁻¹."]}, "run_times": {"this_calculation": ["Our DFT code, r²SCAN DFPT Γ-point phonons, permittivity and Born charges with their ground state (20 atoms, 48 k-points, further k-points of its own for the field's response): 35 s on 16 vCPUs (Intel Xeon)."]}}